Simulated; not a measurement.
{"formula": "Y2Ge2O7", "space_group": "Fd-3m", "property": "point defect", "of": {"defect": "interstitial Ge"}, "method": {"name": "HSE06 supercell at one k-point, with the atoms held where r²SCAN left them after a search in PBEsol, and corrected for its size", "program": "VASP 6.6.1, with our DFT code for the band gap and the permittivities, and pydefect 0.10.1 for the correction", "known_error": "This sort of defect wasn't checked systematically, but donors' levels deeper than 0.1 eV were 0.3 eV from measured ones on average, and anion vacancies' 0.5 eV."}, "notes": ["Only its likeliest places were calculated, so a lower one may have been missed. Only the nearest neighbours are listed, so longer bonds may be left out.", "The remaining notes are on the crystal's structure and ground state.", "The gap in r²SCAN is typically 20 to 30% too narrow, by our tests."], "caution": "Some of these results are doubtful; see the notes after them.", "structure": {"origin_choice": 2, "cell": {"a": 9.915}, "sites": [["Y", "16c", 0, 0, 0], ["Ge", "16d", 0.5, 0.5, 0.5], ["O", "8a", 0.125, 0.125, 0.125], ["O", "48f", 0.4236, 0.125, 0.125]], "relaxed_in": "r²SCAN", "starting_structure": "a calculated one from the Materials Project"}, "values": {"host_band_gap_eV": 5.19, "stable_charges": [4, 2, 0], "further_charges_may_be_stable": true, "transition_levels": [{"charges": "+4/+2", "above_valence_band_eV": 2.84, "below_conduction_band_eV": 2.35}, {"charges": "+2/0", "above_valence_band_eV": 4.29, "below_conduction_band_eV": 0.89}]}, "ground_state": {"method": "r²SCAN", "program": "our DFT code", "energy_above_hull_meV_per_atom": 0, "magnetic_order": "none"}, "notes_on_the_results": {"notes": ["Charges from +4 to 0 were calculated, in a supercell of 88 atoms whose images lie 9.9 Å apart. There, at one mean-value k-point, away from Γ, VASP relaxed 19 defect structures with PBEsol, and then, with r²SCAN, the best at each charge that the defect held. A relaxation stops, often at its first step in the second functional, once it is predicted to gain under 4 meV more in the first or 8 meV in the second, and that gain is counted. One that runs out of steps may have up to 50 meV left. The size correction (after Kumagai and Oba) uses a static permittivity of 16.7.", "VASP then ran HSE06 on five of the defect's structures and on the perfect cell, with the atoms held. Those are the states that were stable in r²SCAN or might become so, and the hybrid hasn't tested any other charge. The valence-band top is the perfect cell's highest level, moved by r²SCAN's step from its k-point to the true top, and the gap of 5.2 eV is HSE06's by our DFT code.", "As the Fermi level rises through the gap, the defect's charge goes from +4 to +2, then 0. (+4/+2) lies 2.84 eV above the valence-band top and 2.35 eV below the conduction-band bottom. It takes more than one electron at once (negative U), and there the charge +3 lies 0.94 eV higher. (+2/0) lies 4.29 eV above the valence-band top and 0.89 eV below the conduction-band bottom. It takes more than one electron at once (negative U), and there the charge +1 lies 0.83 eV higher by a hydrogen-like estimate. No negative state was found to be stable in the gap.", "Counting from the valence-band top, the study from r²SCAN's energies, in the same gap, has (+4/+2) at 2.80 eV; (+2/0) at 4.33 eV.", "At a charge of +2, it has 3 O at 1.87 Å. At a charge of 0, it has 3 O at 1.97 to 2.08 Å and 2 Ge at 2.17 to 2.33 Å, and one O atom has moved 0.7 Å away from it. At a charge of +4, it has 6 O at 1.89 Å.", "At a charge of 0, HSE06 leaves a force of 0.7 eV/Å, net of any in the perfect cell, on an atom, so that state might gain up to some tenths of an eV by relaxing.", "No run was made at a negative charge, since the search stops where PBEsol shows no level of the defect's own for more electrons, so such a state isn't ruled out.", "HSE06 often makes so wide a gap too narrow, by a few tenths of an eV or, in the widest, by over 2 eV, so levels may lie further from one edge or both than is given, and one just inside the true gap may be missed."]}, "run_times": {"this_property": ["Our DFT code, r²SCAN single point (22 atoms, 4×4×4 k-mesh): 6 s on 4 vCPUs (Intel Xeon 6975P-C).", "Our DFT code, HSE06 single point with band energies, 2 runs (22 atoms, 3×3×3 k-mesh, bands at 1 k-point): 18 to 24 s each on 16 vCPUs (AMD EPYC).", "Our DFT code, r²SCAN single point with band energies (22 atoms, 4×4×4 k-mesh, bands at 4 k-points): 7 s on 4 vCPUs (Intel Xeon 6975P-C).", "Our DFT code, r²SCAN DFPT Γ-point phonons, permittivity and Born charges with their ground state (22 atoms, 4×4×4 k-mesh, further k-points of its own for the field's response): 7.3 min on 4 vCPUs (AMD EPYC 7R43).", "pydefect, finite-size charge corrections, 22 runs: 2 to 4 s each on 4 vCPUs, summing to 59 s.", "Its runs, timed or not, include those on the perfect crystal, and the semilocal search for the defect's structures."]}}